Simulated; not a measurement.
{"formula": "ScTiNi4Ga2", "space_group": "P-6m2", "property": "orbital make-up of the electronic states", "method": {"name": "r²SCAN, with Löwdin's projections of the states", "program": "our DFT code", "known_error": "In our tests on 61 crystals, our DFT code and VASP agreed within 0.05 eV on a centre and 1 point on a share nine times in ten, but another choice of orbitals often changes a share by 10 to 60% of itself, and typically moves a centre by 0.1 eV, or by 0.3 for an early metal's d and 0.7 for a metal's p."}, "notes": ["Our DFT code projects the states on free atoms' orbitals, made orthogonal by Löwdin's method, and our own script averages over energy, so counts and shares are approximate.", "A shell's centre is the mean energy of the middle 80% of its filled states, over all its element's atoms, and its marks are the means around their 10% and 90% points. Its count includes its share of the bonds, so a formally empty shell has one too.", "Energies are from the Fermi level, and states are counted down to −12 eV, or −17 for Sc 3d, Ti 3d, Ga 4s and Ga 4p. A shell may have gaps between its marks, so its centre is a mean and needn't be a level. Weight in a distant band can pull a mark far out, and the centre too.", "Densities of states are of both spins, and are converged to about 5%, except beside narrow peaks and in dips. Those at the Fermi level are averaged over about 0.1 eV, so beside a steep edge they take in its tail.", "The rest of the states lies in shells that aren't named, such as most elements' outer s, or in no orbital, as between the atoms. Most metals' empty p shells aren't projected on, so their neighbours' counts and shares take in part of that weight.", "The d shell of Sc is wide enough to take in part of the neighbours' states, so its weight in the filled states and at the Fermi level can be too high."], "values": {"filled_shells": {"Sc 3d": {"electrons_per_atom": 1.9, "centre_eV": -2.05, "lower_mark_eV": -5.3, "upper_mark_eV": -0.3}, "Ti 3d": {"electrons_per_atom": 2.8, "centre_eV": -2.02, "lower_mark_eV": -4.6, "upper_mark_eV": -0.3}, "Ni 3d": {"electrons_per_atom": 8.8, "centre_eV": -2.03, "lower_mark_eV": -3.4, "upper_mark_eV": -0.9}, "Ga 4s": {"electrons_per_atom": 1.3, "centre_eV": -7.18, "lower_mark_eV": -8.9, "upper_mark_eV": -2.8}, "Ga 4p": {"electrons_per_atom": 2.7, "centre_eV": -3.22, "lower_mark_eV": -5.7, "upper_mark_eV": -0.4}}, "states_at_the_fermi_level_per_eV_per_atom": 0.73, "mean_states_per_eV_per_atom_in_ranges_from_the_fermi_level": {"−1.5 to 0 eV": 1.26, "−0.3 to 0 eV": 0.75, "0 to 0.3 eV": 0.63, "0 to 1.5 eV": 0.52}, "shares_at_the_fermi_level_percent": {"Ni 3d": 30, "Ti 3d": 22, "Ga 4p": 22, "Sc 3d": 12, "Ga 4s": 1, "the rest": 13}, "states_at_the_fermi_level_per_eV_per_atom_of_its_element": {"Sc 3d": 0.68, "Ti 3d": 1.28, "Ni 3d": 0.44, "Ga 4s": 0.026, "Ga 4p": 0.64}}, "structure": {"cell": {"a": 4.009, "c": 7.841}, "sites": [["Sc", "1a", 0, 0, 0], ["Ti", "1d", "1/3", "2/3", 0.5], ["Ni", "2g", 0, 0, 0.3442], ["Ni", "2h", "1/3", "2/3", 0.1771], ["Ga", "2i", "2/3", "1/3", 0.2577]], "relaxed_in": "r²SCAN", "starting_structure": "a calculated one from the Open Quantum Materials Database"}, "ground_state": {"method": "r²SCAN", "program": "our DFT code", "energy_above_hull_meV_per_atom": 36, "magnetic_order": "none"}, "notes_on_the_results": {"notes": ["Within 1.5 eV of the Fermi level the density of states, per eV and atom and averaged over about 0.1 eV, is highest (2.31) at −1.40 eV. It stays above half of that from −2.98 to −0.88 eV, which reaches beyond those 1.5 eV. Within 1.5 eV of the Fermi level it is lowest (0.26) at the upper end of that range."]}, "run_times": {"this_property": ["Our DFT code, r²SCAN single point with density of states (8 atoms, 500 k-points, 3,249-point k-mesh for the density of states): 81 s on 4 vCPUs (AMD EPYC)."]}}